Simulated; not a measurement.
{"formula": "ScTi2S4", "space_group": "C2/m", "property": "Bader charges", "method": {"name": "r²SCAN, with Bader's analysis of the density", "program": "our DFT code", "known_error": "In our tests on over 100 crystals, our DFT code's and VASP's mean charges of an element differed by 0.01 e in the median, and by about 0.3 e at most, in perchlorates, where our DFT code's match a calculation with all the electrons."}, "notes": ["Sites are numbered by element in the order of the structure's list, and are given only where an element's atoms differ by 0.05 e or more.", "A Bader charge is not an oxidation state: in a salt it's usually smaller, and in an alloy it also counts how the atoms share the space.", "Our own script averages the atoms' charges, and gives any maximum of the density on a bond between two like atoms of a non-metal or metalloid to those atoms.", "Electrons between the atoms, as in an electride, count as an atom's unless the density has a maximum there.", "The remaining notes are on the crystal's structure and ground state.", "Without a U, r²SCAN can turn an insulating sulfide or selenide with moments into a metal, as r²SCAN did GaV₄S₈ in our tests, though most such metals had no gap in HSE06 either.", "r²SCAN can give a metal moments that are too large, or that the real one lacks, and can choose the wrong order."], "caution": "The crystal's structure or ground state is in some doubt; see the notes after the results.", "structure": {"cell": {"a": 13.409, "b": 3.496, "c": 6.08, "beta": 115.44}, "sites": [["Sc", "2a", 0, 0, 0], ["Ti", "4i", 0.2561, 0, 0.2884], ["S", "4i", 0.1227, 0, 0.4594], ["S", "4i", 0.3617, 0, 0.0185]], "relaxed_in": "r²SCAN", "starting_structure": "a calculated one from the Alexandria database"}, "values": {"mean_charges_e": {"Sc": 1.76, "Ti": 1.64, "S": -1.26}, "charges_of_unlike_sites_e": {"S1": -1.22, "S2": -1.3}, "mean_basin_volumes_Å3": {"Sc": 10.2, "Ti": 9.7, "S": 24.8}}, "ground_state": {"method": "r²SCAN", "program": "our DFT code", "energy_above_hull_meV_per_atom": 49, "magnetic_order": "antiferromagnetic"}, "notes_on_the_results": {"notes": ["The remaining notes are on the crystal's structure and ground state.", "In its magnetic order, a distortion strains the crystal by up to 0.3% and shifts atoms by up to 0.03 Å, which is averaged out in the structure that is given."]}, "run_times": {"this_property": ["Our DFT code, r²SCAN single point with Bader charges (14 atoms, 384 k-points, spin-polarised): 63 s on 16 vCPUs (AMD EPYC)."]}}